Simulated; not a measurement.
{"step": "Al(CH3CH(CH2)CH3)Cl* → AlCl* + CH3CH(CH2)CH3*", "abbreviations": {"CH3CH(CH2)CH3": "isobutyl, C4H9"}, "face": "NiAl(100)", "about": "Part of a network of reactions for the thermal atomic layer deposition of NiAl on itself. The slab was cut from the crystal at rev-vdW-DF2's lattice (a = 2.881 Å), and is 8.6 Å thick, with its lowest 57% of atoms held and Al outermost. In rev-vdW-DF2 its surface energy is 26% above that of the lowest face that was tried, (110), at chemical potentials midway between those of the film's equilibria with its two neighbouring solids. In rev-vdW-DF2's tests of this slab with Cl, CO and an adatom, a finer k-mesh than the energies' moved an energy of adsorption by up to 0.02 eV (1.4%), a wider cell (where the site was the same) by 0.007 eV (0.4%), and more held layers by 0.03 eV (1.9%), where the percentages are of those energies' mean size.", "method": "Plane-wave PAW DFT in our DFT code. rev-vdW-DF2 made the structures and vibrations, from starts that learned potentials proposed, and r²SCAN+rVV10, optB88-vdW and RPBE are single points on those structures. optB88-vdW is close kin to rev-vdW-DF2, so their agreement shows little, and RPBE has no dispersion, so it binds large fragments too weakly. A star marks what is adsorbed. Each fragment is alone in its cell on a clean face, where a film that grows is crowded and rough. Energies are electronic, with no zero-point energy unless they say so. The slab is Al48Ni36, with its lowest 48 atoms held, in a cell of 1.00 nm² by 27.5 Å, with a dipole correction. Its k-mesh is 2×2 shifted for structures and 3×3 shifted for energies, which are extrapolated from a Gaussian smearing of 0.2 eV. Each energy had a search for lower electronic states. rev-vdW-DF2's also tested for a magnet, and the other methods have spin only where it found one. Wavenumbers are with the slab held still, so by the reduced mass the stretch of a bond to one of its atoms is too low, by up to about half where that atom is much the lighter. Reactants and products are each at their lowest found, and apart, from runs that aren't among those timed here. Atoms count as bonded within 1.22 times the sum of their covalent radii plus 0.1 Å, and hollows of different stacking aren't told apart.", "search": "The learned potential PET-MAD began 18 scans and 40 guesses with the bonds half made, and refined the lowest, which it also tried at 24 other places. Another learned potential climbed from 32 copies of the lowest tops. DFT tried 2 of the lowest paths, and a lower one may exist. Moves between sites and conformers are taken to be faster than the step. One calculator jumped between all these structures, which is the likely cause of any warning on its trajectory's energy.", "known_errors": ["Against 15 barriers of small molecules on Ru, Rh, Ir and NiAl, derived from measurements (three are those of functionals that match molecular beams, one of them RPBE), the mean absolute error was 0.41 eV (46% of the mean size) in rev-vdW-DF2, 0.50 (55%) in r²SCAN+rVV10, 0.35 (39%) in optB88-vdW and 0.16 (18%) in RPBE. On average rev-vdW-DF2 put the 7 from the gas 0.56 eV (77%) too low, the 5 splittings on the surface 0.29 eV (31%) too low and the 3 recombinations 0.28 eV (22%) too high. In rev-vdW-DF2, 29 differences between them of over 0.2 eV (0.87 on average) were 58% off, and 86% had the right sign. So rev-vdW-DF2 missed our pass mark (0.2 eV and 25%, with differences under 50% off and 85% right in sign). RPBE met it. Trends between faces are barely tested. No measured case had a halogen, a precursor or a large ligand, or was on Mo or a silicide.", "In all 26 whole reactions that were checked against tabulated enthalpies (of metal halides, carbonyls and RuO₄), all four methods put the way from the gaseous precursor to the film too far uphill, by a mean 1.6 to 1.9 eV a molecule (47% to 57% of the mean size). Their spread doesn't show this error, and how it's shared among the steps is unknown.", "A random 162 steps were searched again on PET-MAD alone, about three times as hard and from another seed. In rev-vdW-DF2 its top was over 0.1 eV lower (about 14% of a typical barrier) in 24, and that much higher in 11. Only 10 of the lower ones were converged saddles that lead to the products, and those were at most 0.5 eV lower.", "As a test of the program alone, VASP made r²SCAN+rVV10 single points on the same structures for 1099 steps of smaller fragments without spin. Its barriers differed from our DFT code's by a mean 0.004 eV (0.6% of their mean size), and by at most 0.03."], "outcome": "The top is a saddle that was converged on DFT's forces, with a negative curvature along its mode. DFT relaxations from its two sides gave the structures before and after it. Those could stop at 0.05 eV/Å, so either may be a shelf and no true minimum.", "top_above_the_reactants_eV": {"rev-vdW-DF2": 0.3, "r²SCAN+rVV10": 0.28, "optB88-vdW": 0.34, "RPBE": 0.43, "range": "0.15 eV, 44% of their mean size (0.06 eV without RPBE)"}, "reaction_energy_eV": {"rev-vdW-DF2": -0.52, "r²SCAN+rVV10": -0.57, "optB88-vdW": -0.52, "RPBE": -0.57, "range": "0.05 eV, 9% of their mean size (0.05 eV without RPBE)", "signs": "agree"}, "rates": {"about": "By transition-state theory, at kT/h over the highest in free energy of the top and the two sides, with no tunnelling, diffusion or count of equivalent paths. Where two fragments meet, a constant is per site, and is to be multiplied by both coverages. The adsorbate's atoms vibrate harmonically on a rigid slab, with imaginary modes and those under 50 cm⁻¹ raised to that, which understates the entropy of what is loosely bound.", "°C": [200, 300, 400], "forward": {"rev-vdW-DF2_zero_point_change_to_the_top_eV": -0.05, "rev-vdW-DF2_prefactor_over_the_top_at_300_°C_per_s": "1.7e+12", "log10_rate_constant_per_s": {"rev-vdW-DF2": [9.5, 10.0, 10.4], "r²SCAN+rVV10": [9.8, 10.2, 10.5], "optB88-vdW": [9.1, 9.7, 10.1], "RPBE": [8.1, 8.9, 9.4], "range": [1.7, 1.3, 1.1], "range_without_RPBE": [0.7, 0.5, 0.4]}}, "backward": {"rev-vdW-DF2_zero_point_change_to_the_top_eV": -0.01, "rev-vdW-DF2_prefactor_over_the_top_at_300_°C_per_s": "1.3e+12", "log10_rate_constant_per_s": {"rev-vdW-DF2": [3.5, 5.0, 6.1], "r²SCAN+rVV10": [3.2, 4.8, 5.9], "optB88-vdW": [3.1, 4.7, 5.8], "RPBE": [1.6, 3.4, 4.7], "range": [1.9, 1.6, 1.4], "range_without_RPBE": [0.4, 0.3, 0.3]}}}, "in_rev-vdW-DF2": {"apart": {"Al(CH3CH(CH2)CH3)Cl*": "Al to 2 Al; Cl to 1 Al", "AlCl*": "Al to 4 Al", "CH3CH(CH2)CH3*": "C to 1 Al"}, "along_the_path": {"before": {"eV_against_the_top_on_the_structures_mesh": -0.02, "parting_Al1–C2_Å": 2.32, "bonded": "Al to 4 Al; C to 1 Al"}, "top": {"eV_against_the_top_on_the_structures_mesh": 0.0, "parting_Al1–C2_Å": 2.68, "bonded": "Al to 4 Al; C to 1 Al"}, "after": {"eV_against_the_top_on_the_structures_mesh": -0.02, "parting_Al1–C2_Å": 3.07, "bonded": "Al to 4 Al; C to 1 Al"}}, "at_the_top": {"bonds_to_the_slab_Å": {"Al1–Al(s)": [2.65, 2.69, 2.7, 2.83], "C2–Al(s)": [2.1]}, "own_bonds_Å": {"C2–C5": 1.54, "C5–C7": 1.52, "C5–C11": 1.53, "Al1–Cl15": 2.15}, "bader_charge_e": -0.9, "bader_charges_e": {"Al1": 0.73, "C2": -0.7, "C5": 0.07, "C7": 0.01, "C11": 0.02, "Cl15": -0.82}, "work_function_eV": {"clean": 4.22, "with_it": 4.52}, "largest_move_of_a_slab_atom_Å": 0.18, "wavenumbers_cm-1": "10 48 53 74 87 103 130 147 157 180 228 232 301 366 394 480 513 573 800 873 927 941 978 1039 1131 1150 1175 1235 1247 1344 1355 1367 1423 1427 1440 1445 2497 2821 2896 2920 2927 2984 2992 3000 3008", "structure_Å": "Al1 0.00 0.00 1.91; C2 -2.62 -0.46 2.23; H3 -1.97 -0.04 3.02; H4 -3.42 0.31 2.16; C5 -3.20 -1.77 2.79; H6 -3.67 -2.36 1.95; C7 -2.14 -2.68 3.41; H8 -2.58 -3.64 3.72; H9 -1.32 -2.89 2.69; H10 -1.69 -2.20 4.29; C11 -4.35 -1.50 3.77; H12 -3.98 -0.92 4.63; H13 -5.15 -0.92 3.29; H14 -4.78 -2.44 4.14; Cl15 0.42 0.10 4.02; Al(s) -0.59 1.92 0.10; Al(s) 1.78 0.39 -0.02; Al(s) -2.19 -0.42 0.18; Al(s) 0.21 -1.96 0.09"}}, "doubts": ["Some of these results are doubtful; see the notes after them."], "notes_on_the_results": {"doubts": ["On a rigid slab the saddle has no imaginary mode, so its lowest one is left out of the rates."]}, "run_times": ["a search for a fragment's poses with the learned potential PET-MAD (99 atoms): 666 s on 16 vCPUs (AMD EPYC).", "a search for a step's saddles with the learned potential PET-MAD (99 atoms): 1,057 s on 16 vCPUs (AMD EPYC).", "rev-vdW-DF2 search for a saddle and its ends in our DFT code, with the learned potential PET-MAD choosing the steps (99 atoms): 788 s on 16 vCPUs (Intel Xeon).", "rev-vdW-DF2 relaxation of a slab in our DFT code (84 atoms): 53 s on 16 vCPUs (Intel Xeon).", "rev-vdW-DF2 single point on a slab in our DFT code, with a search for lower electronic states, 3 runs (84 to 99 atoms): 37 to 888 s each on 16 vCPUs (AMD EPYC, Intel Xeon).", "r²SCAN+rVV10 single point on a slab in our DFT code, with a search for lower electronic states, 2 runs (84 to 99 atoms): 130 to 158 s each on 16 vCPUs (AMD EPYC).", "optB88-vdW single point on a slab in our DFT code, with a search for lower electronic states, 2 runs (84 to 99 atoms): 73 to 102 s each on 16 vCPUs (Intel Xeon).", "RPBE single point on a slab in our DFT code, with a search for lower electronic states, 2 runs (84 to 99 atoms): 44 to 82 s each on 16 vCPUs (Intel Xeon).", "searches for saddles and their ends with a learned potential, and not DFT (99 atoms): 17 s on one shared H100.", "rev-vdW-DF2 force constants of an adsorbate by finite differences in our DFT code, 3 runs (99 atoms): 428 to 2,044 s each on 16 vCPUs (AMD EPYC, Intel Xeon)."]}